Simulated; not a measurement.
{"formula": "AgRuO3", "space_group": "R-3", "property": "magnetocrystalline anisotropy and orbital moments", "method": {"name": "r²SCAN with spin–orbit coupling, in the projected form, by second variation", "program": "dft", "known_error": "On insulators with first-row d³ or high-spin d⁵ ions in our tests, it missed the measured anisotropy by up to 0.35 meV per magnetic atom. On eight of those in the DFT code, second variation missed by up to 0.13 meV, which was half of that crystal's measured value, and gave the wrong sign for one with a tiny anisotropy. r²SCAN has no unique form for spins that can tilt. On 60 random magnets with small cells, in the DFT code but with older PAW data and coarser k-meshes, the spin–orbit part in its multicollinear form, which we trust less, differed from the projected form's by a median of 21%, and had the other sign for 6. In the projected form, second variation came within 10% of self-consistent runs for 56 of the 58 of those that had both."}, "notes": ["With 4d and 5d ions we have set three insulators against measurements, whose sizes are uncertain by a factor of two or three. For SrRu₂O₆ and NaOsO₃ r²SCAN gave the measured easy axis, but a smaller size, by up to about five times, or fifteen with canting left out. For (NH₄)₂ReF₆, with rubidium standing in for its ammonium, it gave about twice the size that a powder's susceptibility suggests, and the other sign.", "The anisotropy is for 0 K, and includes the dipolar energy. We haven't tested the orbital moments against measurements.", "The remaining notes are on the crystal's structure and ground state.", "r²SCAN can choose the wrong magnetic order, or give one to a crystal that really has none."], "caution": "The crystal's structure or ground state is in some doubt; see the notes after the results.", "values": {"anisotropy_constant_MJ_per_m3": 2.48, "anisotropy_energy_meV_per_magnetic_atom": 0.98, "easy_axis": "c", "direction_is_clear_of_the_known_error": true, "orbital_moments_μB": {"spins along c": {"Ru": -0.005}, "spins along a": {"Ru": -0.006}}}, "structure": {"cell": {"a": 5.244, "c": 15.988}, "sites": [["Ag", "6c", 0, 0, 0.1382], ["Ru", "6c", 0, 0, 0.3377], ["O", "18f", 0.0065, 0.3843, 0.9334]], "relaxed_in": "r²SCAN", "starting_structure": "a calculated one from the Open Quantum Materials Database"}, "ground_state": {"method": "r²SCAN", "program": "dft", "energy_above_hull_meV_per_atom": 0, "magnetic_order": "antiferromagnetic"}, "notes_on_the_results": {"notes": ["In the calculated order, spins are opposed in all of the Ru–Ru pairs at 3.03 Å. The real crystal's pattern can be another.", "Spin–orbit coupling is added to the collinear state by second variation. In r²SCAN the spin moments within atomic spheres are Ru ±1.34, O ±0.03 μB. Without spin–orbit coupling, and on a rough k-mesh, the gap is about 0.7 eV.", "The easy axis is c. Spins at right angles to it, along a, cost 0.98 meV per magnetic atom more, so K = 2.48 MJ/m³, to within about 0.15 from the k-points and their smearing.", "In meV per magnetic atom, the energy along a less that along c is made of +0.97 from spin–orbit coupling in second variation and +0.01 from the dipolar fields between the atoms (without a sample's shape). Half the change in each element's spin–orbit energy is Ag −0.16, Ru +1.10, O +0.05. That splits what two elements cause together equally between them, and would add up to the first part if second order were exact.", "Orbital moments are means over a site's atoms, projected on orthogonalised (Löwdin) atomic orbitals, in second variation, and positive where parallel to the atom's spin.", "The dipolar part is summed over the spin density of the run without spin–orbit coupling. It leaves out each atom's field on itself, taking an atom to be all the points that lie nearest to it.", "In its projected form, r²SCAN sees the spin density only along the direction that is being tested, so a tilt of the spins away from that direction has no exchange field.", "The finest k-mesh has 800 points, with a smearing of 0.05 eV. The directions are compared by their free energies at that smearing. The PAW data and the cutoff, of 594 eV, are the defaults of the DFT code.", "The remaining notes are on the crystal's structure and ground state.", "Without a U, the gap in r²SCAN of a compound with moments on an open d shell can be several times too narrow.", "The ground state leaves out spin–orbit coupling, which is strong on Ru, and can change or remove the moments, and with them the order and any gap."]}, "run_times": {"this_property": ["r²SCAN single point (10 atoms, 100 k-points, spin-polarised): 28 s on 4 vCPUs (Intel Xeon).", "NumPy and SciPy, dipolar sum over the spin density: 10 s on 4 vCPUs (Intel Xeon).", "r²SCAN single point with force-theorem magnetic anisotropy, continued from the converged state (10 atoms, 100 k-points, 800-point k-mesh for the non-self-consistent bands, spin-polarised): 5.0 min on 4 vCPUs (Intel Xeon).", "Together these used 23 vCPU-minutes."]}}